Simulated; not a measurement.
{"material": "amorphous SiO₂/largely crystalline HfO₂ with an oxide layer of 75% W and 25% Sr", "family": "dipole layers between amorphous silica and largely crystalline hafnia", "design": {"dopant": "W", "codopant": "Sr", "share": 25}, "added_cations_1e14_per_cm2": {"Sr": 1.81, "W": 5.44}, "method": "Learned potentials made this structure. NEP89 quenched the two films, and PET-MAD relaxed them, and then, with every mass set to 25 u, melted the middle of the stack at 5000 K, held it at 3200 K for 4.5 ps, cooled it to 1400 K in 9 ps and then to 100 K, and relaxed it. r²SCAN at 500 eV (PAW, Γ point, dipole correction) then relaxed it for up to 12 steps, towards 0.12 eV/Å. Atoms tagged 0 stayed where the potentials put them, and those tagged 2 moved as one body. The undoped stacks' and crystalline oxides' values were calculated beforehand in the DFT code, with the same PAW files. A threshold shift is the vacuum step of a blank, which is the same stack with a layer of HfO₂, less this stack's.", "check_against_measurements": "This method missed its check: for six elements, differences between mean shifts were 0.32 V off, where 0.25 was allowed and predicting no change gives 0.44. That supports a large change's direction, and not its size. The other quantities are unchecked. Measured with Sr alone, in other stacks: the most negative of five caps of unknown dose (Kirsch et al., Applied Physics Letters, 2008), whose shifts were 0.25 to 0.6 V in size (Sivasubramani et al., VLSI Symposium 2007). No measured shift was compared for W.", "limits": "There is no silicon channel, gate metal or fixed charge, and the layer was put at the interface by hand. The potentials have no explicit long-range electrostatics. PET-MAD's energies favour large dipoles more than r²SCAN's do, so it probably exaggerates differences between layers. The slab's free faces can set its gap. The melt's height is fixed by an assumed volume for each oxide, which the added thickness mostly repeats.", "note": "This is one small glass. Its step scatters from glass to glass by 0.6 to 1.2 V, depending on the layer, so only the mean of many is a prediction. A state's shares are as the DFT code divides it among the atoms, and another division would give other shares.", "zero_of_the_shifts": "The blank only adds HfO₂ to HfO₂, which should shift nothing, yet its vacuum step lies 0.26 ± 0.05 V from that of the stack with no layer, for an unknown cause. So the zero of these shifts is unsure by about that much, and those from the blank were mostly more negative than the measured ones.", "threshold_shift_of_all_cells_V": {"mean": -0.501, "standard_error": 0.077, "cells": 128, "mean_from_the_stack_with_no_layer": -0.236}, "r2SCAN": {"vacuum_step_hafnia_less_silica_eV": -1.505, "slab_gap_eV": 3.031, "highest_filled_state_shares": {"Si": 0.0, "O": 0.95, "Hf": 0.03, "W": 0.01, "Sr": 0.0}, "lowest_empty_state_shares": {"Si": 0.0, "O": 0.39, "Hf": 0.08, "W": 0.53, "Sr": 0.0}, "threshold_shift_V": 0.257, "largest_force_left_eV_per_angstrom": 0.072, "dopants": {"Sr": {"effective_coordination_number": 4.65, "oxygen_bond_angstrom": 2.49, "share_of_its_oxygens_on_Si": 0.4, "share_of_its_oxygens_on_Hf": 0.6}, "W": {"effective_coordination_number": 4.42, "oxygen_bond_angstrom": 1.829, "share_of_its_oxygens_on_Si": 0.15, "share_of_its_oxygens_on_Hf": 0.63}}, "Si_O_Si_bridges": 43, "oxygens_on_one_Si": 10, "O_O_bonds": 0}, "structure_from_the_learned_potentials": {"cell_angstrom": [10.5, 10.5, 30.0], "elements": "Si O O O O O O Si O Si O O Si O Si Si O O O O O O O Si O Si Si Si O Si O O Si O Si O O O Si Si O O O O O O Si Si O O O O O O Si Si O O O O O Si Si O O O O Si O Si O Si Hf O O Hf O O Hf Hf Hf O O Hf O O Hf O O O O O O Hf Hf O O Hf O O O O O O O O Hf O O Hf O O Hf Hf O O Hf O O O O O O Hf O Hf O O O Hf O O O Hf Hf Hf Hf O O O O O Hf Hf O W Sr W O W O O O W W O O W O O O O O O O O O O Sr O O O", "tags": "1110101010101110100110010101011000111110100101100001110011010011010000012111122211122211212122121112111211122212212212112221211112122121212122221111111111111111111111111111", "positions_angstrom": [[3.65, 1.993, 17.39], [2.117, 0.245, 10.86], [9.777, 6.238, 11.14], [4.388, 4.452, 5.973], [3.826, 9.165, 9.461], [7.135, 4.186, 5.906], [2.299, 2.596, 12.023], [8.097, 5.47, 6.281], [6.677, 2.592, 12.026], [2.338, 1.19, 5.717], [7.601, 4.001, 10.09], [5.652, 2.505, 7.35], [5.065, 8.131, 9.431], [7.494, 6.54, 9.86], [9.779, 5.401, 12.546], [0.326, 8.301, 8.342], [6.862, 0.024, 12.017], [5.387, 7.601, 7.95], [7.51, 8.94, 6.884], [6.315, 8.976, 10.038], [3.12, 6.078, 18.07], [2.685, 3.723, 7.685], [7.8, 0.941, 7.474], [1.531, 3.332, 13.305], [9.202, 10.196, 5.328], [7.15, 4.092, 11.676], [0.176, 9.542, 5.66], [5.169, 6.591, 11.946], [9.549, 5.746, 5.58], [3.069, 1.562, 11.036], [8.394, 8.411, 11.54], [5.148, 8.707, 5.688], [6.307, 1.23, 8.122], [0.181, 9.492, 7.274], [2.53, 9.221, 10.428], [2.614, 3.076, 16.8], [9.438, 8.112, 9.161], [4.761, 6.845, 10.386], [7.348, 5.178, 8.987], [5.132, 10.328, 5.945], [3.0, 0.493, 17.414], [1.743, 5.409, 5.745], [5.978, 4.854, 8.187], [3.916, 6.435, 12.923], [0.517, 6.892, 7.552], [3.459, 2.06, 9.535], [6.871, 8.969, 11.563], [0.481, 6.482, 5.978], [0.49, 7.967, 5.192], [2.345, 2.781, 5.259], [3.814, 0.568, 5.399], [6.399, 1.346, 9.727], [1.377, 8.582, 9.51], [0.6, 4.456, 12.49], [2.765, 4.144, 6.115], [6.256, 7.944, 6.62], [8.572, 4.271, 12.438], [6.008, 7.917, 12.436], [8.501, 5.274, 7.856], [4.504, 1.147, 11.675], [6.557, 0.323, 5.282], [7.849, 10.387, 6.213], [6.065, 1.267, 11.323], [8.122, 8.012, 15.299], [1.267, 0.123, 5.088], [0.93, 2.512, 9.279], [5.297, 0.058, 7.57], [2.272, 2.344, 8.43], [1.971, 1.234, 7.301], [5.749, 4.013, 6.796], [7.004, 6.656, 6.001], [8.827, 7.328, 10.406], [9.947, 2.174, 24.477], [2.017, 4.017, 21.294], [7.161, 3.85, 16.565], [10.183, 5.467, 20.913], [4.014, 1.997, 19.034], [3.549, 3.922, 24.904], [2.107, 7.421, 23.382], [4.698, 5.67, 24.47], [5.47, 2.239, 20.628], [8.379, 5.787, 20.039], [4.586, 6.854, 20.641], [9.945, 5.673, 24.486], [5.947, 5.672, 22.885], [5.989, 0.42, 24.851], [0.93, 2.363, 20.842], [4.63, 4.268, 20.443], [8.797, 7.424, 24.913], [7.933, 1.399, 15.555], [8.801, 0.43, 24.912], [0.097, 0.114, 16.761], [8.798, 3.921, 24.907], [4.696, 9.168, 24.476], [0.689, 8.875, 20.877], [0.697, 9.166, 22.901], [6.656, 9.005, 19.423], [9.894, 1.125, 15.114], [1.463, 2.817, 18.949], [0.74, 3.924, 24.85], [7.068, 3.716, 21.159], [9.014, 8.722, 17.931], [9.364, 3.781, 18.451], [3.225, 9.17, 23.088], [6.304, 10.36, 17.166], [8.448, 1.016, 18.126], [2.982, 5.685, 20.013], [8.476, 2.174, 23.088], [0.741, 0.423, 24.85], [7.362, 7.423, 23.379], [4.605, 0.363, 20.884], [3.549, 7.421, 24.903], [9.948, 9.172, 24.488], [8.371, 2.344, 19.928], [8.475, 9.175, 23.101], [3.221, 5.671, 23.087], [3.023, 5.029, 16.192], [0.704, 2.172, 22.895], [5.072, 5.806, 15.748], [3.782, 8.949, 19.307], [0.695, 5.676, 22.899], [3.228, 2.17, 23.094], [5.99, 3.928, 24.851], [5.287, 8.816, 20.723], [3.55, 0.419, 24.907], [6.239, 5.556, 20.639], [0.978, 5.14, 16.743], [6.97, 7.454, 21.333], [10.113, 1.257, 19.752], [7.363, 0.424, 23.384], [7.275, 1.086, 21.024], [8.474, 5.674, 23.098], [5.989, 7.418, 24.846], [8.235, 7.85, 19.719], [7.36, 3.924, 23.379], [3.059, 0.197, 19.46], [4.696, 2.171, 24.483], [9.822, 7.451, 21.139], [5.95, 2.178, 22.9], [9.752, 3.457, 21.07], [0.739, 7.423, 24.86], [5.95, 9.167, 22.894], [2.111, 3.921, 23.378], [2.112, 0.42, 23.38], [6.433, 6.105, 18.55], [5.998, 5.069, 17.094], [10.08, 2.413, 10.979], [6.785, 1.47, 17.011], [1.798, 0.414, 21.183], [9.821, 10.251, 18.377], [0.253, 7.907, 16.045], [4.661, 4.128, 17.661], [0.876, 7.79, 13.312], [9.716, 8.03, 14.664], [0.464, 3.709, 17.683], [2.861, 8.45, 11.779], [0.911, 5.476, 19.439], [2.637, 7.755, 13.58], [9.346, 9.54, 20.189], [2.595, 6.729, 15.14], [5.06, 1.986, 16.508], [2.436, 4.02, 14.395], [6.07, 5.222, 12.005], [9.486, 6.272, 13.841], [3.072, 9.192, 14.459], [1.992, 7.366, 21.184], [0.385, 2.18, 13.693], [9.829, 9.853, 14.186], [2.574, 8.5, 16.939], [1.122, 9.62, 18.967], [10.442, 2.639, 16.36], [6.578, 2.378, 18.808]]}, "structure_after_r2SCAN": {"cell_angstrom": [10.5, 10.5, 30.0], "elements": "Si O O O O O O Si O Si O O Si O Si Si O O O O O O O Si O Si Si Si O Si O O Si O Si O O O Si Si O O O O O O Si Si O O O O O O Si Si O O O O O Si Si O O O O Si O Si O Si Hf O O Hf O O Hf Hf Hf O O Hf O O Hf O O O O O O Hf Hf O O Hf O O O O O O O O Hf O O Hf O O Hf Hf O O Hf O O O O O O Hf O Hf O O O Hf O O O Hf Hf Hf Hf O O O O O Hf Hf O W Sr W O W O O O W W O O W O O O O O O O O O O Sr O O O", "tags": "1110101010101110100110010101011000111110100101100001110011010011010000012111122211122211212122121112111211122212212212112221211112122121212122221111111111111111111111111111", "positions_angstrom": [[3.605, 1.697, 17.203], [2.135, 0.175, 10.837], [9.836, 6.131, 11.055], [4.388, 4.452, 5.973], [3.882, 9.121, 9.487], [7.135, 4.186, 5.906], [2.349, 2.518, 11.946], [8.097, 5.47, 6.281], [6.648, 2.528, 12.022], [2.338, 1.19, 5.717], [7.544, 3.927, 10.034], [5.652, 2.505, 7.35], [5.113, 8.08, 9.451], [7.524, 6.492, 9.87], [9.829, 5.259, 12.442], [0.326, 8.301, 8.342], [6.921, -0.041, 12.014], [5.387, 7.601, 7.95], [7.51, 8.94, 6.884], [6.373, 8.913, 10.054], [3.015, 5.852, 17.954], [2.685, 3.723, 7.685], [7.8, 0.941, 7.474], [1.555, 3.182, 13.237], [9.202, 10.196, 5.328], [7.196, 3.992, 11.633], [0.176, 9.542, 5.66], [5.239, 6.509, 11.942], [9.549, 5.746, 5.58], [3.114, 1.476, 10.981], [8.44, 8.311, 11.574], [5.148, 8.707, 5.688], [6.307, 1.23, 8.122], [0.181, 9.492, 7.274], [2.563, 9.153, 10.412], [2.589, 2.89, 16.815], [9.455, 8.117, 9.188], [4.839, 6.772, 10.381], [7.351, 5.145, 8.983], [5.132, 10.328, 5.945], [2.927, 0.22, 17.184], [1.743, 5.409, 5.745], [5.978, 4.854, 8.187], [3.954, 6.304, 12.866], [0.517, 6.892, 7.552], [3.484, 1.998, 9.49], [6.918, 8.893, 11.581], [0.481, 6.482, 5.978], [0.49, 7.967, 5.192], [2.345, 2.781, 5.259], [3.814, 0.568, 5.399], [6.423, 1.292, 9.724], [1.411, 8.557, 9.473], [0.689, 4.392, 12.503], [2.765, 4.144, 6.115], [6.256, 7.944, 6.62], [8.68, 4.074, 12.288], [6.026, 7.86, 12.444], [8.501, 5.274, 7.856], [4.528, 1.01, 11.628], [6.557, 0.323, 5.282], [7.849, 10.387, 6.213], [6.092, 1.183, 11.316], [8.028, 8.006, 15.0], [1.267, 0.123, 5.088], [0.947, 2.492, 9.294], [5.297, 0.058, 7.57], [2.272, 2.344, 8.43], [1.971, 1.234, 7.301], [5.749, 4.013, 6.796], [7.004, 6.656, 6.001], [8.872, 7.255, 10.401], [9.779, 1.774, 24.271], [1.861, 3.619, 21.102], [7.132, 3.739, 16.326], [10.11, 5.074, 20.678], [4.011, 1.654, 18.818], [3.381, 3.522, 24.698], [1.939, 7.021, 23.176], [4.53, 5.271, 24.264], [5.36, 1.866, 20.43], [8.261, 5.326, 19.856], [4.468, 6.523, 20.452], [9.777, 5.273, 24.28], [5.779, 5.272, 22.679], [5.821, 0.02, 24.645], [0.742, 1.967, 20.656], [4.506, 3.947, 20.222], [8.63, 7.024, 24.706], [7.904, 1.24, 15.367], [8.633, 0.03, 24.706], [-0.081, -0.176, 16.595], [8.63, 3.522, 24.701], [4.528, 8.768, 24.27], [0.534, 8.509, 20.645], [0.529, 8.766, 22.694], [6.509, 8.697, 19.256], [9.864, 0.928, 14.945], [1.376, 2.118, 18.764], [0.572, 3.524, 24.644], [6.908, 3.355, 20.998], [8.807, 8.434, 17.697], [9.395, 3.327, 18.268], [3.057, 8.77, 22.882], [6.208, 10.175, 16.898], [8.323, 0.742, 17.927], [2.902, 5.328, 19.849], [8.308, 1.774, 22.882], [0.573, 0.023, 24.644], [7.194, 7.023, 23.173], [4.42, 0.039, 20.718], [3.381, 7.021, 24.697], [9.78, 8.772, 24.282], [8.245, 2.074, 19.721], [8.307, 8.775, 22.895], [3.053, 5.271, 22.881], [3.0, 4.814, 16.081], [0.536, 1.772, 22.689], [5.056, 5.724, 15.581], [3.592, 8.669, 19.133], [0.527, 5.276, 22.693], [3.06, 1.77, 22.888], [5.822, 3.528, 24.645], [5.12, 8.496, 20.511], [3.382, 0.019, 24.701], [6.131, 5.203, 20.457], [0.967, 4.8, 16.565], [6.855, 7.077, 21.118], [9.868, 0.847, 19.705], [7.195, 0.024, 23.178], [7.093, 0.76, 20.744], [8.306, 5.274, 22.892], [5.821, 7.018, 24.64], [8.05, 7.438, 19.45], [7.192, 3.524, 23.173], [2.897, -0.062, 19.261], [4.528, 1.771, 24.277], [9.701, 7.032, 20.81], [5.782, 1.778, 22.694], [9.6, 3.118, 20.937], [0.571, 7.023, 24.654], [5.782, 8.767, 22.688], [1.943, 3.521, 23.172], [1.944, 0.02, 23.174], [6.453, 5.993, 18.377], [5.999, 4.962, 16.89], [10.165, 2.053, 11.005], [6.709, 1.281, 16.787], [1.641, 0.029, 20.999], [9.633, 9.936, 18.198], [0.108, 7.682, 15.868], [4.677, 4.005, 17.47], [0.849, 7.54, 13.162], [9.646, 7.894, 14.444], [0.546, 3.361, 17.579], [2.86, 8.326, 11.731], [0.85, 4.864, 19.17], [2.602, 7.56, 13.493], [9.191, 9.124, 19.976], [2.526, 6.496, 15.026], [4.974, 1.82, 16.286], [2.52, 3.744, 14.348], [6.192, 5.176, 12.032], [9.365, 6.122, 13.697], [2.977, 8.991, 14.4], [1.801, 6.924, 20.951], [0.388, 2.028, 13.537], [9.898, 9.702, 13.945], [2.428, 8.234, 16.813], [0.96, 9.314, 18.765], [10.554, 2.327, 16.201], [6.498, 2.174, 18.56]]}, "run_times": ["melt and quench of 2 cells with the learned potential PET-MAD, 64 runs (172 atoms): 2,326 to 5,954 s each on 4 vCPUs (AMD EPYC, Intel Xeon).", "r²SCAN relaxation, 128 runs (172 atoms): 147 to 1,812 s each on 16 vCPUs (AMD EPYC, Intel Xeon).", "HSE06 single point, 4 runs (172 atoms): 486 to 867 s each on 16 vCPUs (AMD EPYC, Intel Xeon)."]}